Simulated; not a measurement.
{"formula": "SrBi6V4O20", "space_group": "P-1", "property": "elastic stiffness", "method": {"name": "r²SCAN, from the stresses under strains of about 1% with the atoms relaxed, at 0 K", "program": "dft", "known_error": "In our tests of r²SCAN on semiconductors and insulators without moments, the bulk modulus was typically 6% from the measured one (167 crystals), and the shear modulus 4%, mostly too high (57)."}, "notes": ["The constants are the independent ones, in Voigt's notation, with x along a and y in the plane of a and b.", "The first three moduli are a polycrystal's, as Hill's means of Reuss's and Voigt's bounds, and they give the sound speeds and the Debye temperature. The hydrostatic bulk modulus is a single crystal's, in the limit of zero pressure. The minimum conductivity is Cahill's estimate of what vibrations alone would carry in the same solid fully disordered, at high temperature, and isn't the crystal's.", "An elastically stable crystal can still have unstable vibrations.", "The values leave out spin–orbit coupling.", "The remaining notes are on the crystal's structure and ground state.", "With spin–orbit coupling a gap in r²SCAN is usually too narrow, so it needn't be nearer the real one than the gap without."], "caution": "The crystal's structure or ground state is in some doubt; see the notes after the results.", "structure": {"cell": {"a": 7.149, "b": 7.95, "c": 9.384, "alpha": 106.65, "beta": 93.75, "gamma": 112.68}, "sites": [["Sr", "1a", 0, 0, 0], ["Bi", "2i", 0.2008, 0.7104, 0.6705], ["Bi", "2i", 0.3438, 0.1264, 0.519], ["Bi", "2i", 0.4235, 0.7913, 0.0713], ["V", "2i", 0.0533, 0.275, 0.7596], ["V", "2i", 0.3446, 0.3945, 0.2607], ["O", "2i", 0.0529, 0.791, 0.4258], ["O", "2i", 0.1059, 0.2439, 0.2741], ["O", "2i", 0.1296, 0.8314, 0.1447], ["O", "2i", 0.1692, 0.5254, 0.837], ["O", "2i", 0.2318, 0.1804, 0.7575], ["O", "2i", 0.3345, 0.9097, 0.8959], ["O", "2i", 0.3541, 0.3048, 0.0751], ["O", "2i", 0.3745, 0.6313, 0.3143], ["O", "2i", 0.4453, 0.9636, 0.6281], ["O", "2i", 0.4691, 0.6257, 0.6305]], "relaxed_in": "r²SCAN", "starting_structure": "a calculated one from the Materials Project"}, "values": {"bulk_modulus_GPa": 49.9, "shear_modulus_GPa": 30.5, "young_modulus_GPa": 76.1, "poisson_ratio": 0.25, "elastically_stable": true, "elastic_constants_GPa": {"C11": 112, "C12": 13.9, "C13": 35.5, "C22": 104, "C23": 40.1, "C33": 72.9, "C44": 43.7, "C55": 36.7, "C66": 24.5, "C14": 0.8, "C15": -24.3, "C16": 0.4, "C24": 4.4, "C25": 3.9, "C26": -0.7, "C34": 5.8, "C35": -5.1, "C36": 8.2, "C45": 7.9, "C46": 3.5, "C56": 6.8}, "density_g_per_cm3": 6.7, "hydrostatic_bulk_modulus_GPa": 48.0, "bulk_modulus_bounds_GPa": [48.0, 51.9], "shear_modulus_bounds_GPa": [26.8, 34.2], "universal_anisotropy_index": 1.5, "bulk_over_shear_modulus": 1.64, "young_moduli_along_x_y_z_GPa": [81.2, 78.3, 45.9], "linear_compressibilities_along_x_y_z_per_TPa": [7.06, 5.22, 8.57], "longitudinal_sound_speed_km_per_s": 3.68, "transverse_sound_speed_km_per_s": 2.13, "mean_sound_speed_km_per_s": 2.37, "debye_temperature_K": 286, "minimum_lattice_thermal_conductivity_W_per_m_K": 0.73}, "ground_state": {"method": "r²SCAN", "program": "dft", "energy_above_hull_meV_per_atom": 0, "magnetic_order": "none"}, "notes_on_the_results": {"notes": ["The remaining notes are on the crystal's structure and ground state.", "The ground state's band edges weren't searched for again with spin–orbit coupling, so its gap with that may be too wide.", "Without spin–orbit coupling, a wide gap in r²SCAN of an oxide of Bi is typically within about 10% of the measured edge of absorption."]}, "run_times": {"this_property": ["r²SCAN relaxation in a fixed cell for the elastic constants, 13 runs (31 atoms, 48 k-points): from 38 s (4 steps) to 81 s (7 steps) on 16 vCPUs (AMD EPYC), summing to 14 min."]}}